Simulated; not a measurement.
{"formula": "Ba7Al4Sb9", "space_group": "Pmmn", "property": "surface energy and work function", "of": {"face": "(0 1 0)", "termination": "Ba, with Sb at 0.82 Å and Ba2AlSb2 at 2.88 Å beneath it as cut"}, "method": {"name": "r²SCAN+rVV10 on a slab", "program": "dft", "known_error": "In our r²SCAN tests, work functions were 0.2 eV too low on average and up to 0.7 (37 faces of 16 crystals), and five elements' mean surface energies within 21% of measurement; compounds' are untested."}, "notes": ["The surface stress is rough: in our test on one face of a metal, it went from 0.8 to 1.9 N/m with the mesh and the thickness.", "The cut isn't flat, but goes round some atoms.", "The slab is bare and stoichiometric. A learned potential (PET-OMat) chose its cut and starting positions, from which r²SCAN+rVV10 relaxed it. A reconstruction may have been missed, and no other thickness was tried.", "The values leave out spin–orbit coupling."], "values": {"surface_energy_J_per_m2": 0.62, "work_function_eV": 2.74, "tensile_surface_stress_averaged_over_directions_N_per_m": 0.6, "outer_atoms_move_out_from_slab_middle_A": {"Ba": -0.41}}, "structure": {"origin_choice": 2, "cell": {"a": 10.854, "b": 18.137, "c": 7.178}, "sites": [["Ba", "2a", 0.25, 0.25, 0.0885], ["Ba", "4e", 0.25, 0.5366, 0.0441], ["Ba", "8g", 0.0233, 0.6257, 0.5475], ["Al", "4e", 0.25, 0.123, 0.7412], ["Al", "4f", 0.5728, 0.25, 0.9409], ["Sb", "2a", 0.25, 0.25, 0.5494], ["Sb", "2b", 0.25, 0.75, 0.3298], ["Sb", "2b", 0.25, 0.75, 0.7894], ["Sb", "4e", 0.25, 0.0085, 0.5193], ["Sb", "8g", 0.0411, 0.1187, 0.9531]], "relaxed_in": "r²SCAN+rVV10", "starting_structure": "a calculated one from the Materials Project", "slab": {"atoms": 40, "thickness_A": 18.1, "surface_cell": {"a": 7.18, "b": 10.85, "gamma": 90.0}}}, "ground_state": {"method": "r²SCAN+rVV10", "program": "dft", "energy_above_hull_meV_per_atom": 0, "magnetic_order": "none"}, "notes_on_the_results": {"notes": ["The cut breaks 10.3 Ba–Sb (3.47 to 3.49 Å) bonds per nm², besides 2.6 Ba–Sb (4.28 Å) contacts, for the two new faces together."]}, "run_times": {"this_property": ["The learned potential PET-OMat, first guess at the structure, which DFT may not use (40 atoms): 6 s on 4 vCPUs (AMD EPYC).", "The learned potential PET-OMat, screening and relaxations of candidate slabs, 4 runs: from 53 s (at most 112 atoms, 1 face) to 7.4 min (at most 112 atoms, 11 faces) on 16 vCPUs, summing to 11 min.", "r²SCAN+rVV10 relaxation in a fixed cell, 5 runs (cell with vacuum): from 1.9 min (40 atoms, 24 k-points, 5 steps) to 7.7 min (80 atoms, 12 k-points, 5 steps) on 16 vCPUs (Intel Xeon), summing to 28 min.", "r²SCAN+rVV10 single point, 8 runs: from 70 s (40 atoms, 150 k-points) to 7.8 min (80 atoms, 24 k-points, cell with vacuum) on 16 vCPUs (Intel Xeon), summing to 29 min.", "r²SCAN+rVV10 single point with band energies (80 atoms, 15 k-points, bands at 9 k-points, cell with vacuum): 4.3 min on 16 vCPUs (Intel Xeon).", "Together these used 19 vCPU-hours.", "These runs were for 5 cuts of its faces together."]}}